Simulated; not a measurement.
{"formula": "Ca2MnN2", "space_group": "C2/m", "property": "effective masses", "method": {"name": "r²SCAN without spin–orbit coupling or phonons, as the bare bands' conductivity masses, averaged over each edge's carriers at 300 K", "program": "The DFT code and BoltzTraP2 26.3.1", "known_error": "We have no test on magnets, whose masses depend strongly on the functional."}, "notes": ["A carrier's mass is the harmonic mean over directions.", "The distance to the next band is the least at one k-point, among the states within 0.1 eV of the edge.", "The moments are held in their order, which a real crystal may have lost at 300 K. Another order, even of nearly the same energy, can halve or double a heavy mass.", "The remaining notes are on the crystal's structure and ground state.", "r²SCAN can choose the wrong magnetic order, or give one to a crystal that really has none."], "caution": "Some of these results are doubtful; see the notes after them.", "values": {"electron_mass_mₑ": 0.72, "electron_masses_by_direction_mₑ": {"along b": 0.29, "at 2° from a": 1.6, "at 2° from the normal to the ab plane": 7.8}, "electron_density_of_states_mass_mₑ": 3.6, "effective_density_of_conduction_states_at_300_K_per_cm3": 1.7e+20, "distance_to_the_next_conduction_band_of_its_spin_eV": 0.0, "hole_mass_mₑ": 0.8, "hole_masses_by_direction_mₑ": {"along b": 0.28, "at 8° from c": 13, "at 8° from the normal to the bc plane": 27}, "hole_density_of_states_mass_mₑ": 5.7, "effective_density_of_valence_states_at_300_K_per_cm3": 3.4e+20, "distance_to_the_next_valence_band_of_its_spin_eV": 0.0}, "structure": {"cell": {"a": 10.866, "b": 4.992, "c": 6.555, "beta": 118.79}, "sites": [["Ca", "4i", 0.0263, 0, 0.2628], ["Ca", "4i", 0.3229, 0, 0.8875], ["Mn", "4i", 0.3697, 0, 0.3725], ["N", "4i", 0.1918, 0, 0.1323], ["N", "4i", 0.4871, 0, 0.7049]], "relaxed_in": "r²SCAN", "starting_structure": "a calculated one from the Materials Project"}, "ground_state": {"method": "r²SCAN", "program": "dft", "energy_above_hull_meV_per_atom": 25, "magnetic_order": "antiferromagnetic"}, "notes_on_the_results": {"notes": ["The real crystal may be a metal, without these band edges.", "The magnetic cell is twice as large as the crystal's primitive cell. That folds the bands, so the next band can be the same one, brought from another wavevector.", "The remaining notes are on the crystal's structure and ground state.", "Without a U, the gap in r²SCAN of a compound with moments on an open d shell can be several times too narrow."]}, "run_times": {"this_property": ["r²SCAN single point with band energies, 7 runs (20 atoms, 128 k-points, spin-polarised): from 15 s (bands at 56 k-points) to 72 s (bands at 320 k-points) on 16 vCPUs (AMD EPYC), summing to 5.4 min.", "BoltzTraP2, band interpolation and Boltzmann transport (20 atoms, 14 bands, 720 irreducible k-points): 39 s on 4 vCPUs (AMD EPYC).", "Together these used 89 vCPU-minutes."]}}